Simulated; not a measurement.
{"material": "amorphous SiO₂/largely crystalline HfO₂ with an oxide layer of 75% Nb and 25% Ca", "family": "dipole layers between amorphous silica and largely crystalline hafnia", "design": {"dopant": "Ca", "codopant": "Nb", "share": 75}, "added_cations_1e14_per_cm2": {"Ca": 1.81, "Nb": 5.44}, "method": "Learned potentials made this structure. NEP89 quenched the two films, and PET-MAD relaxed them, and then, with every mass set to 25 u, melted the middle of the stack at 5000 K, held it at 3200 K for 4.5 ps, cooled it to 1400 K in 9 ps and then to 100 K, and relaxed it. r²SCAN at 500 eV (PAW, Γ point, dipole correction) then relaxed it for up to 12 steps, towards 0.12 eV/Å. Atoms tagged 0 stayed where the potentials put them, and those tagged 2 moved as one body. The undoped stacks' and crystalline oxides' values were calculated beforehand in the DFT code, with the same PAW files. A threshold shift is the vacuum step of a blank, which is the same stack with a layer of HfO₂, less this stack's.", "check_against_measurements": "This method missed its check: for six elements, differences between mean shifts were 0.32 V off, where 0.25 was allowed and predicting no change gives 0.44. That supports a large change's direction, and not its size. The other quantities are unchecked. No measured shift was compared for Ca. No measured shift was compared for Nb.", "limits": "There is no silicon channel, gate metal or fixed charge, and the layer was put at the interface by hand. The potentials have no explicit long-range electrostatics. PET-MAD's energies favour large dipoles more than r²SCAN's do, so it probably exaggerates differences between layers. The slab's free faces can set its gap. The melt's height is fixed by an assumed volume for each oxide, which the added thickness mostly repeats.", "note": "This is one small glass. Its step scatters from glass to glass by 0.6 to 1.2 V, depending on the layer, so only the mean of many is a prediction. A state's shares are as the DFT code divides it among the atoms, and another division would give other shares.", "zero_of_the_shifts": "The blank only adds HfO₂ to HfO₂, which should shift nothing, yet its vacuum step lies 0.26 ± 0.05 V from that of the stack with no layer, for an unknown cause. So the zero of these shifts is unsure by about that much, and those from the blank were mostly more negative than the measured ones.", "threshold_shift_of_all_cells_V": {"mean": -0.289, "standard_error": 0.073, "cells": 126, "mean_from_the_stack_with_no_layer": -0.029}, "r2SCAN": {"vacuum_step_hafnia_less_silica_eV": -2.255, "slab_gap_eV": 3.252, "highest_filled_state_shares": {"Si": 0.03, "O": 0.92, "Hf": 0.0, "Ca": 0.03, "Nb": 0.01}, "lowest_empty_state_shares": {"Si": 0.0, "O": 0.3, "Hf": 0.04, "Ca": 0.0, "Nb": 0.65}, "threshold_shift_V": -0.147, "largest_force_left_eV_per_angstrom": 0.112, "dopants": {"Ca": {"effective_coordination_number": 4.96, "oxygen_bond_angstrom": 2.344, "share_of_its_oxygens_on_Si": 0.82, "share_of_its_oxygens_on_Hf": 0.09}, "Nb": {"effective_coordination_number": 4.51, "oxygen_bond_angstrom": 1.906, "share_of_its_oxygens_on_Si": 0.36, "share_of_its_oxygens_on_Hf": 0.44}}, "Si_O_Si_bridges": 40, "oxygens_on_one_Si": 17, "O_O_bonds": 0}, "structure_from_the_learned_potentials": {"cell_angstrom": [10.5, 10.5, 29.0], "elements": "Si O O O O O Si Si Si O O Si O O O O Si O Si O O Si Si O O O Si O O Si O O Si Si O Si O Si O O Si Si Si O O O O O Si O O O O O O O O O Si O O O Si O Si O Si O O O Si O Hf Hf Hf O O O O O O O O O O O O Hf Hf Hf O O Hf Hf Hf O Hf Hf O Hf Hf O O O O O Hf O O O Hf Hf O Hf O O O Hf O Hf O O O O O O O O Hf O O O O O O Hf Hf Hf O Hf O O O O O O Ca O Nb O Nb O O O O O Nb Nb O Ca O Nb Nb O O O O O O", "tags": "1110001011101001010110000001010001111000110010010101001010110110100101012222112221122111111211222121212111221111211122122111122222122121222111221111111111111111111111111", "positions_angstrom": [[8.18, 0.558, 13.494], [9.257, 5.181, 9.613], [3.916, 10.301, 9.842], [1.648, 9.165, 5.448], [3.771, 7.743, 5.07], [7.476, 1.032, 5.711], [10.111, 2.782, 14.135], [8.667, 5.42, 8.124], [5.18, 7.962, 10.628], [0.87, 2.038, 13.388], [5.759, 4.012, 10.591], [5.131, 8.196, 5.857], [8.464, 1.087, 11.968], [7.151, 5.95, 8.004], [3.136, 3.356, 7.013], [6.716, 0.454, 14.131], [9.757, 3.975, 6.102], [7.524, 8.181, 15.967], [4.71, 3.02, 6.985], [5.942, 1.114, 10.256], [1.721, 4.417, 9.131], [0.182, 9.459, 6.064], [2.316, 7.725, 5.766], [6.136, 0.165, 7.733], [9.752, 8.157, 5.726], [8.655, 4.036, 7.29], [6.038, 0.501, 6.173], [4.468, 8.702, 11.848], [9.465, 2.635, 5.296], [2.183, 2.534, 12.454], [4.958, 1.707, 6.047], [1.26, 6.576, 5.347], [10.224, 6.617, 5.912], [3.403, 10.225, 11.474], [4.313, 5.305, 12.537], [6.173, 2.656, 9.801], [9.48, 2.96, 17.968], [5.891, 5.716, 7.015], [1.317, 1.88, 8.315], [0.708, 3.971, 6.819], [5.483, 10.397, 9.276], [5.734, 5.165, 11.728], [0.189, 0.71, 8.474], [9.818, 6.382, 7.483], [10.102, 2.961, 10.893], [0.458, 9.828, 7.64], [9.933, 0.17, 5.348], [7.995, 4.65, 15.276], [9.016, 1.282, 6.064], [3.386, 2.882, 13.565], [6.062, 6.858, 5.841], [10.004, 0.612, 9.962], [9.345, 1.273, 7.685], [4.539, 5.926, 7.907], [3.798, 7.479, 9.779], [2.402, 7.455, 7.376], [9.843, 2.21, 20.383], [9.585, 5.311, 5.174], [9.015, 1.827, 10.606], [0.972, 0.477, 16.957], [4.741, 8.423, 7.428], [6.12, 8.957, 9.75], [6.809, 8.695, 17.311], [5.104, 2.772, 8.53], [8.242, 4.988, 13.669], [5.697, 9.625, 5.351], [1.774, 3.389, 7.884], [0.692, 6.293, 11.281], [5.662, 4.224, 6.415], [5.975, 6.609, 11.007], [3.788, 7.325, 8.183], [7.821, 2.564, 9.76], [4.524, 4.559, 23.49], [8.024, 9.811, 23.508], [6.274, 1.894, 22.393], [8.024, 0.779, 22.116], [2.848, 6.555, 16.95], [5.653, 2.69, 15.654], [6.276, 8.517, 23.878], [4.525, 3.306, 21.905], [8.028, 8.56, 21.923], [5.099, 5.368, 15.204], [2.774, 7.527, 20.232], [6.272, 5.706, 23.923], [6.271, 0.46, 23.93], [9.356, 3.899, 13.211], [6.02, 9.864, 20.014], [0.737, 3.787, 19.833], [4.672, 8.437, 19.673], [4.924, 3.618, 19.777], [6.261, 7.178, 20.322], [4.524, 0.778, 22.108], [9.082, 7.941, 14.74], [0.906, 8.279, 19.688], [4.523, 9.813, 23.505], [1.024, 0.78, 22.109], [1.024, 4.56, 23.496], [7.946, 6.214, 19.566], [4.526, 8.558, 21.922], [9.702, 4.655, 16.828], [8.022, 4.558, 23.494], [4.413, 2.022, 18.528], [2.774, 0.463, 23.926], [9.307, 4.696, 19.918], [8.269, 0.89, 19.008], [6.504, 10.323, 17.168], [2.776, 7.149, 22.403], [9.77, 3.267, 23.869], [10.31, 9.945, 19.704], [5.96, 2.55, 12.704], [6.345, 4.522, 16.551], [2.864, 4.781, 17.664], [9.777, 8.519, 23.879], [7.951, 9.748, 20.023], [7.898, 5.514, 17.657], [0.527, 8.519, 14.603], [8.024, 6.034, 22.11], [9.773, 1.897, 22.398], [4.879, 4.746, 17.994], [9.775, 7.15, 22.404], [2.776, 5.707, 23.923], [9.762, 7.257, 20.238], [0.837, 4.93, 18.074], [5.437, 8.028, 17.831], [3.222, 9.689, 18.689], [2.775, 3.267, 23.861], [1.019, 3.307, 21.912], [9.775, 0.462, 23.93], [2.774, 1.896, 22.392], [8.023, 3.307, 21.908], [1.452, 2.144, 19.056], [9.774, 5.707, 23.924], [1.026, 6.032, 22.109], [6.83, 2.9, 17.802], [1.024, 8.557, 21.922], [8.033, 2.993, 19.648], [1.024, 9.814, 23.504], [6.275, 7.149, 22.402], [6.273, 3.265, 23.863], [10.34, 1.132, 18.524], [6.267, 2.162, 20.368], [2.34, 6.246, 14.351], [4.525, 6.032, 22.105], [2.774, 8.519, 23.876], [7.93, 8.385, 18.529], [8.791, 6.494, 13.525], [2.588, 7.162, 12.089], [2.902, 3.914, 15.913], [1.475, 7.462, 15.992], [2.079, 9.306, 11.741], [5.596, 1.487, 17.219], [9.106, 1.534, 14.438], [0.064, 3.531, 15.472], [2.774, 8.947, 15.751], [6.693, 4.624, 19.936], [6.914, 4.938, 12.8], [0.435, 4.701, 10.535], [5.143, 1.582, 13.836], [8.848, 9.576, 13.542], [0.509, 10.235, 12.819], [2.458, 1.287, 11.482], [2.692, 10.275, 17.002], [3.549, 4.817, 14.356], [0.965, 8.24, 17.68], [1.802, 3.973, 11.868], [2.884, 4.242, 19.728], [10.224, 6.526, 15.996], [4.032, 0.824, 16.153], [4.171, 0.345, 12.856]]}, "structure_after_r2SCAN": {"cell_angstrom": [10.5, 10.5, 29.0], "elements": "Si O O O O O Si Si Si O O Si O O O O Si O Si O O Si Si O O O Si O O Si O O Si Si O Si O Si O O Si Si Si O O O O O Si O O O O O O O O O Si O O O Si O Si O Si O O O Si O Hf Hf Hf O O O O O O O O O O O O Hf Hf Hf O O Hf Hf Hf O Hf Hf O Hf Hf O O O O O Hf O O O Hf Hf O Hf O O O Hf O Hf O O O O O O O O Hf O O O O O O Hf Hf Hf O Hf O O O O O O Ca O Nb O Nb O O O O O Nb Nb O Ca O Nb Nb O O O O O O", "tags": "1110001011101001010110000001010001111000110010010101001010110110100101012222112221122111111211222121212111221111211122122111122222122121222111221111111111111111111111111", "positions_angstrom": [[8.3, 0.83, 13.49], [9.258, 5.196, 9.616], [3.969, 10.403, 9.765], [1.648, 9.165, 5.448], [3.771, 7.743, 5.07], [7.476, 1.032, 5.711], [10.214, 3.071, 13.956], [8.667, 5.42, 8.124], [5.224, 8.025, 10.597], [0.877, 2.14, 13.27], [5.883, 4.101, 10.47], [5.131, 8.196, 5.857], [8.521, 1.251, 11.918], [7.151, 5.95, 8.004], [3.136, 3.356, 7.013], [6.82, 0.585, 14.048], [9.757, 3.975, 6.102], [7.814, 8.397, 15.735], [4.71, 3.02, 6.985], [6.024, 1.163, 10.251], [1.73, 4.448, 9.109], [0.182, 9.459, 6.064], [2.316, 7.725, 5.766], [6.136, 0.165, 7.733], [9.752, 8.157, 5.726], [8.655, 4.036, 7.29], [6.038, 0.501, 6.173], [4.502, 8.783, 11.802], [9.465, 2.635, 5.296], [2.231, 2.633, 12.401], [4.958, 1.707, 6.047], [1.26, 6.576, 5.347], [10.224, 6.617, 5.912], [3.468, 10.304, 11.378], [4.438, 5.32, 12.394], [6.221, 2.696, 9.749], [9.816, 3.252, 17.723], [5.891, 5.716, 7.015], [1.317, 1.88, 8.315], [0.708, 3.971, 6.819], [5.541, 10.456, 9.265], [5.866, 5.241, 11.607], [0.189, 0.71, 8.474], [9.818, 6.382, 7.483], [10.218, 2.946, 10.745], [0.458, 9.828, 7.64], [9.933, 0.17, 5.348], [8.264, 4.955, 15.044], [9.016, 1.282, 6.064], [3.44, 2.946, 13.504], [6.062, 6.858, 5.841], [10.003, 0.589, 9.963], [9.345, 1.273, 7.685], [4.539, 5.926, 7.907], [3.834, 7.519, 9.774], [2.402, 7.455, 7.376], [10.191, 2.514, 20.133], [9.585, 5.311, 5.174], [9.044, 1.908, 10.516], [1.286, 0.772, 16.696], [4.741, 8.423, 7.428], [6.168, 9.024, 9.741], [7.127, 8.955, 17.07], [5.104, 2.772, 8.53], [8.442, 5.268, 13.433], [5.697, 9.625, 5.351], [1.774, 3.389, 7.884], [0.712, 6.388, 11.193], [5.662, 4.224, 6.415], [6.069, 6.704, 10.934], [3.788, 7.325, 8.183], [7.865, 2.607, 9.649], [4.885, 4.867, 23.235], [8.385, 10.12, 23.253], [6.635, 2.203, 22.138], [8.385, 1.088, 21.861], [3.177, 6.833, 16.666], [5.885, 2.913, 15.472], [6.636, 8.825, 23.622], [4.886, 3.614, 21.65], [8.388, 8.869, 21.668], [5.286, 5.507, 14.971], [3.127, 7.819, 19.984], [6.633, 6.014, 23.668], [6.632, 0.769, 23.674], [9.602, 4.225, 12.94], [6.381, 10.169, 19.778], [1.09, 4.089, 19.591], [5.02, 8.754, 19.428], [5.273, 3.918, 19.539], [6.614, 7.491, 20.08], [4.885, 1.087, 21.853], [9.38, 8.157, 14.528], [1.27, 8.59, 19.407], [4.884, 10.121, 23.25], [1.384, 1.088, 21.854], [1.385, 4.869, 23.24], [8.28, 6.509, 19.314], [4.887, 8.867, 21.666], [10.0, 4.971, 16.633], [8.383, 4.867, 23.238], [4.734, 2.309, 18.33], [3.135, 0.771, 23.671], [9.653, 5.003, 19.65], [8.616, 1.186, 18.77], [6.85, 10.582, 16.958], [3.136, 7.457, 22.147], [10.131, 3.575, 23.614], [10.669, 10.246, 19.444], [6.0, 2.688, 12.619], [6.615, 4.75, 16.288], [3.197, 5.101, 17.464], [10.138, 8.828, 23.624], [8.311, 10.036, 19.765], [8.184, 5.76, 17.433], [0.85, 8.577, 14.199], [8.385, 6.343, 21.855], [10.134, 2.206, 22.142], [5.214, 5.045, 17.772], [10.136, 7.458, 22.148], [3.137, 6.016, 23.668], [10.127, 7.574, 19.972], [1.168, 5.235, 17.839], [5.752, 8.302, 17.604], [3.559, 9.993, 18.469], [3.136, 3.576, 23.606], [1.38, 3.615, 21.656], [10.136, 0.77, 23.675], [3.135, 2.204, 22.136], [8.384, 3.615, 21.653], [1.793, 2.445, 18.813], [10.135, 6.016, 23.668], [1.386, 6.34, 21.854], [7.147, 3.166, 17.559], [1.385, 8.866, 21.666], [8.376, 3.296, 19.389], [1.385, 10.122, 23.249], [6.636, 7.458, 22.146], [6.634, 3.573, 23.607], [10.681, 1.438, 18.275], [6.62, 2.46, 20.12], [2.496, 6.35, 14.18], [4.886, 6.34, 21.85], [3.135, 8.828, 23.62], [8.264, 8.667, 18.276], [8.917, 6.795, 13.256], [2.566, 7.306, 11.996], [3.138, 4.074, 15.817], [1.794, 7.71, 15.667], [2.124, 9.41, 11.512], [5.906, 1.735, 17.037], [9.03, 2.021, 14.356], [0.291, 3.874, 15.212], [3.044, 9.2, 15.41], [7.034, 4.926, 19.711], [7.088, 5.048, 12.637], [0.462, 4.773, 10.507], [5.223, 1.668, 13.74], [9.154, 9.952, 13.6], [0.464, 10.522, 12.166], [2.481, 1.384, 11.417], [2.944, 10.448, 16.76], [3.71, 4.917, 14.2], [1.399, 8.624, 17.392], [1.854, 4.085, 11.843], [3.219, 4.555, 19.518], [10.475, 6.872, 15.867], [4.342, 0.995, 15.983], [4.269, 0.464, 12.705]]}, "run_times": ["melt and quench of 2 cells with the learned potential PET-MAD, 64 runs (169 atoms): 3,051 to 6,367 s each on 4 vCPUs (AMD EPYC).", "r²SCAN relaxation, 128 runs (169 atoms): 98 to 828 s each on 16 vCPUs (AMD EPYC, Intel Xeon).", "HSE06 single point, 3 runs (169 atoms): 492 to 898 s each on 16 vCPUs (AMD EPYC, Intel Xeon)."]}